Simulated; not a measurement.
{"material": "amorphous Hf₀.₇Al₀.₃O₁.₅₉N₀.₁₈ on SiGe", "family": "amorphous insulators on silicon, germanium and other cubic channels", "design": {"channel": "SiGe", "host": "Hf", "guest": "Al", "share": 0.3, "nitrogen": 0.1}, "what": "one periodic stack of amorphous Hf₀.₇Al₀.₃O₁.₅₉N₀.₁₈ and SiGe(001), with two interfaces", "formula": "Al13Hf31Ge44N9O84Si44", "method": "A stack is periodic, with two abrupt interfaces on SiGe(001), and has no native oxide, interlayer, hydrogen or fixed charge. The insulator has just enough extra anions to take the electrons of the faces' cut bonds. The channel is an unstrained, ordered cell of eight atoms, and not a random alloy. The insulator was melted and quenched between the faces by the learned potential PET-MAD, with every mass set to 25 u, under restraints that keep the channel whole, its back bonds free of anions, the anions apart and the film unpolarised. Then r²SCAN relaxed it for up to about eight steps at one k-point, with the channel's inner planes held, and lined up the two sides by the potentials at their atoms. The insulator's edges are medians over 6 cells of the glass alone, which PET-MAD quenched and r²SCAN relaxed. They are from PBE0 with 1/ε∞ of exact exchange, in one snapshot of PET-MAD's zero-point and 300 K vibrations. The channel's edges are HSE06's at r²SCAN's lattice, with the valence edge raised as spin–orbit coupling raises r²SCAN's. The code is our DFT code, but for the channel's lattice and spin–orbit shift and the glass's ε∞, which are VASP's.", "check_against_measurements": {"summary": "This method failed its check, against internal photoemission from one group on 12 channels and photoemission from seven groups on silicon. Between channels, a change in the insulator's conduction edge over the channel's valence edge was 0.68 eV off (root mean square), where 0.5 was allowed and predicting no change gives 0.70. A change of insulator was 0.69 eV off for electrons, against 0.64, and 0.87 for holes, against 0.92. Without silica, both were about twice as far off as predicting no change. Against internal photoemission, the conduction edges of insulators other than silica lay 0.5 eV too low on silicon, on average, and 0.5 eV too high on germanium. Barriers for holes were 0.7 eV too high on average, and Al₂O₃'s and HfO₂'s on silicon 0.9 to 2.3 eV too high. Nine of the alloy channels weren't compared, SiGe among them. The channel's gap, which the barrier for electrons subtracts, is unchecked, as are the density, the permittivity and the bonds.", "properties": {}}, "caveats": ["The potential feels no long-range field, and it sets where the ions near the interface end up, and so the interface's dipole. Melting eight pairs again in r²SCAN moved their mean barriers by up to 0.7 eV, and the standard errors leave that out.", "A stack has a gap if r²SCAN gives it over 0.3 eV at its one k-point. The others are averaged in, and the mean is unsound if they are the majority.", "By our own rule, a cell is partly crystallised if its cations' strongest Bragg peak is over half a perfect crystal's. Glassy ones have 0.15 to 0.4 of it, and some lie between.", "The hybrid's gaps of these glasses can miss those of real films by about 2 eV either way. Silica's is 9.9 eV against a measured 8.9 (Afanas'ev and Stesmans, 2000)."], "this_stack": {"electron_barrier_ev": 1.669, "hole_barrier_ev": 2.915, "r2scan_gap_at_one_k_point_ev": 0.363}, "mean_of_all_stacks": {"electron_barrier_ev": 1.934, "hole_barrier_ev": 2.651, "percent_with_a_gap": 100.0}, "partly_crystallised": false, "strongest_bragg_peak_of_the_cations": 0.211, "mean_atom_of_the_channel_faces": {"bonds_to_insulator_anions": 2.0, "bonds_to_insulator_cations": 0.062, "bonds_along_the_face": 0.0, "share_with_under_four_bonds": 0.062}, "largest_force_left_ev_angstrom": 0.07, "quench_ps": 13.8, "structure_from_learned_potential": {"lattice_angstrom": [[11.106, 0.0, 0.0], [0.0, 11.106, 0.0], [0.0, 0.0, 30.81]], "sites_fractional": [["Si", 0.0272, 0.0205, 0.4566], ["Ge", 0.2294, 0.2375, 0.4449], ["Si", 0.0288, 0.5358, 0.453], ["Ge", 0.2686, 0.7721, 0.4552], ["Si", 0.4835, 0.9786, 0.4482], ["Ge", 0.7938, 0.3051, 0.454], ["Si", 0.5407, 0.519, 0.4434], ["Ge", 0.7303, 0.7398, 0.4427], ["Si", 0.1108, 0.3823, 0.4057], ["Ge", 0.3828, 0.1259, 0.4043], ["Si", 0.1259, 0.8811, 0.4087], ["Ge", 0.383, 0.6292, 0.4079], ["Si", 0.6399, 0.3748, 0.402], ["Ge", 0.8792, 0.1294, 0.4122], ["Si", 0.6157, 0.8786, 0.4003], ["Ge", 0.8863, 0.6281, 0.4049], ["Si", 0.999, 0.2479, 0.3617], ["Ge", 0.2482, 0.0024, 0.3609], ["Si", 0.0088, 0.7556, 0.3614], ["Ge", 0.249, 0.5031, 0.3629], ["Si", 0.507, 0.2529, 0.3605], ["Ge", 0.7521, 0.0066, 0.3622], ["Si", 0.4998, 0.748, 0.3588], ["Ge", 0.7558, 0.5058, 0.3588], ["Si", 0.1223, 0.125, 0.3154], ["Ge", 0.3778, 0.375, 0.3154], ["Si", 0.1223, 0.625, 0.3154], ["Ge", 0.3778, 0.875, 0.3154], ["Si", 0.6223, 0.125, 0.3154], ["Ge", 0.8778, 0.375, 0.3154], ["Si", 0.6223, 0.625, 0.3154], ["Ge", 0.8778, 0.875, 0.3154], ["Si", 0.0027, 0.0, 0.2704], ["Ge", 0.2472, 0.25, 0.2704], ["Si", 0.0027, 0.5, 0.2704], ["Ge", 0.2472, 0.75, 0.2704], ["Si", 0.5027, 0.0, 0.2704], ["Ge", 0.7472, 0.25, 0.2704], ["Si", 0.5027, 0.5, 0.2704], ["Ge", 0.7472, 0.75, 0.2704], ["Si", 0.1223, 0.375, 0.2253], ["Ge", 0.3778, 0.125, 0.2253], ["Si", 0.1223, 0.875, 0.2253], ["Ge", 0.3778, 0.625, 0.2253], ["Si", 0.6223, 0.375, 0.2253], ["Ge", 0.8778, 0.125, 0.2253], ["Si", 0.6223, 0.875, 0.2253], ["Ge", 0.8778, 0.625, 0.2253], ["Si", 0.0027, 0.25, 0.1802], ["Ge", 0.2472, 0.0, 0.1802], ["Si", 0.0027, 0.75, 0.1802], ["Ge", 0.2472, 0.5, 0.1802], ["Si", 0.5027, 0.25, 0.1802], ["Ge", 0.7472, 0.0, 0.1802], ["Si", 0.5027, 0.75, 0.1802], ["Ge", 0.7472, 0.5, 0.1802], ["Si", 0.1223, 0.125, 0.1352], ["Ge", 0.3778, 0.375, 0.1352], ["Si", 0.1223, 0.625, 0.1352], ["Ge", 0.3778, 0.875, 0.1352], ["Si", 0.6223, 0.125, 0.1352], ["Ge", 0.8778, 0.375, 0.1352], ["Si", 0.6223, 0.625, 0.1352], ["Ge", 0.8778, 0.875, 0.1352], ["Si", 0.0037, 0.0003, 0.093], ["Ge", 0.2448, 0.2487, 0.0886], ["Si", 0.003, 0.499, 0.0871], ["Ge", 0.251, 0.7456, 0.0902], ["Si", 0.5009, 0.0024, 0.0878], ["Ge", 0.7452, 0.2527, 0.0876], ["Si", 0.512, 0.4948, 0.0911], ["Ge", 0.7456, 0.7514, 0.0878], ["Si", 0.1144, 0.3635, 0.0408], ["Ge", 0.3826, 0.1343, 0.0418], ["Si", 0.1227, 0.8767, 0.0495], ["Ge", 0.393, 0.622, 0.0489], ["Si", 0.623, 0.3798, 0.0394], ["Ge", 0.8851, 0.1253, 0.0482], ["Si", 0.6085, 0.8692, 0.0409], ["Ge", 0.8896, 0.6373, 0.042], ["Si", 0.0215, 0.2057, 0.9947], ["Ge", 0.2349, 0.0088, 0.0031], ["Si", 0.9867, 0.7952, 0.9978], ["Ge", 0.2648, 0.4905, 0.008], ["Si", 0.4691, 0.2875, 0.9941], ["Ge", 0.7616, 0.9881, 0.0057], ["Si", 0.5135, 0.7176, 0.9933], ["Ge", 0.7458, 0.5305, 0.9972], ["N", 0.4516, 0.2241, 0.5538], ["Hf", 0.9499, 0.9135, 0.7719], ["O", 0.0677, 0.797, 0.9529], ["O", 0.2403, 0.5124, 0.7605], ["O", 0.7394, 0.2211, 0.6136], ["N", 0.9848, 0.5278, 0.7341], ["N", 0.8317, 0.5511, 0.8303], ["Al", 0.5573, 0.6847, 0.7171], ["O", 0.2398, 0.7599, 0.5148], ["Hf", 0.8548, 0.5337, 0.6876], ["O", 0.0743, 0.8489, 0.7302], ["O", 0.2178, 0.3401, 0.839], ["O", 0.5473, 0.7741, 0.5812], ["O", 0.222, 0.4557, 0.6609], ["O", 0.2626, 0.9288, 0.9521], ["Hf", 0.3925, 0.2629, 0.8378], ["O", 0.411, 0.1017, 0.8759], ["O", 0.9477, 0.1136, 0.6208], ["O", 0.9154, 0.003, 0.9002], ["O", 0.6227, 0.5125, 0.8917], ["Hf", 0.7759, 0.0361, 0.6208], ["N", 0.1794, 0.8594, 0.8751], ["O", 0.211, 0.6046, 0.9733], ["Al", 0.4495, 0.2084, 0.7351], ["O", 0.6798, 0.891, 0.6448], ["O", 0.5363, 0.063, 0.6167], ["Hf", 0.5893, 0.1282, 0.9025], ["O", 0.633, 0.6419, 0.979], ["O", 0.4103, 0.4376, 0.8553], ["O", 0.8966, 0.8844, 0.6104], ["O", 0.8556, 0.7063, 0.6653], ["O", 0.8242, 0.6926, 0.5666], ["O", 0.2109, 0.705, 0.8008], ["O", 0.9861, 0.7402, 0.7927], ["O", 0.6306, 0.6235, 0.4616], ["Hf", 0.9418, 0.4428, 0.7945], ["O", 0.872, 0.8812, 0.9848], ["Hf", 0.8576, 0.881, 0.5391], ["Al", 0.8498, 0.1313, 0.9267], ["O", 0.4617, 0.3155, 0.78], ["Al", 0.254, 0.8086, 0.6506], ["O", 0.1531, 0.619, 0.4565], ["O", 0.3363, 0.8638, 0.6], ["O", 0.866, 0.937, 0.7127], ["Hf", 0.9091, 0.3011, 0.6251], ["Al", 0.1551, 0.6148, 0.5189], ["O", 0.9689, 0.4917, 0.6365], ["O", 0.3738, 0.8833, 0.683], ["Hf", 0.935, 0.5433, 0.5667], ["O", 0.1368, 0.9281, 0.6451], ["Hf", 0.0921, 0.9805, 0.919], ["O", 0.3676, 0.3865, 0.9805], ["Hf", 0.778, 0.5892, 0.8924], ["O", 0.4778, 0.534, 0.5798], ["Hf", 0.2486, 0.7409, 0.935], ["O", 0.8991, 0.3692, 0.5682], ["Hf", 0.5943, 0.4293, 0.7552], ["O", 0.3005, 0.5571, 0.5303], ["O", 0.5181, 0.222, 0.9513], ["O", 0.932, 0.2825, 0.8313], ["Hf", 0.6961, 0.9994, 0.7343], ["O", 0.7265, 0.0716, 0.9569], ["O", 0.5849, 0.5641, 0.8006], ["O", 0.9371, 0.237, 0.9532], ["O", 0.5107, 0.5213, 0.7069], ["O", 0.5826, 0.2799, 0.715], ["O", 0.5975, 0.8447, 0.7315], ["Al", 0.1571, 0.5854, 0.634], ["O", 0.2539, 0.3496, 0.5753], ["Hf", 0.7211, 0.7292, 0.6193], ["Al", 0.2804, 0.2077, 0.5448], ["O", 0.0697, 0.533, 0.8263], ["O", 0.425, 0.7418, 0.9526], ["O", 0.5533, 0.0434, 0.4872], ["Hf", 0.7809, 0.8812, 0.8663], ["O", 0.6823, 0.7261, 0.8603], ["O", 0.4959, 0.4412, 0.4842], ["Hf", 0.2537, 0.5227, 0.8336], ["O", 0.71, 0.6086, 0.7328], ["O", 0.826, 0.5124, 0.9483], ["Hf", 0.7517, 0.2374, 0.8228], ["N", 0.113, 0.0941, 0.9759], ["Hf", 0.4058, 0.4133, 0.5367], ["O", 0.1956, 0.619, 0.8864], ["Hf", 0.5347, 0.5119, 0.6408], ["O", 0.7132, 0.1058, 0.6828], ["Hf", 0.7416, 0.6769, 0.7979], ["O", 0.6348, 0.9685, 0.8819], ["O", 0.9078, 0.7453, 0.8842], ["O", 0.3879, 0.8844, 0.4675], ["Hf", 0.3773, 0.7059, 0.5658], ["O", 0.1522, 0.102, 0.8752], ["O", 0.404, 0.6597, 0.8427], ["Al", 0.5195, 0.5546, 0.8538], ["O", 0.2812, 0.2915, 0.496], ["Al", 0.2313, 0.325, 0.63], ["O", 0.497, 0.0547, 0.7366], ["O", 0.3734, 0.9044, 0.7952], ["O", 0.0355, 0.045, 0.7986], ["Al", 0.4393, 0.8993, 0.7382], ["N", 0.7419, 0.0099, 0.5564], ["O", 0.7597, 0.1951, 0.8874], ["O", 0.3103, 0.2625, 0.7162], ["Hf", 0.2904, 0.9977, 0.8459], ["O", 0.9814, 0.9604, 0.5016], ["N", 0.7862, 0.8688, 0.8007], ["Hf", 0.6202, 0.1376, 0.534], ["O", 0.1763, 0.1012, 0.5604], ["O", 0.5313, 0.325, 0.6373], ["O", 0.7979, 0.3583, 0.6776], ["Al", 0.6703, 0.2564, 0.667], ["Al", 0.4559, 0.1976, 0.6123], ["O", 0.4207, 0.7271, 0.7462], ["O", 0.1312, 0.121, 0.4656], ["O", 0.28, 0.1392, 0.8044], ["Hf", 0.1306, 0.0922, 0.6199], ["Hf", 0.0987, 0.2019, 0.82], ["O", 0.5531, 0.7025, 0.659], ["O", 0.1034, 0.6109, 0.5792], ["O", 0.5778, 0.2369, 0.8473], ["N", 0.1258, 0.702, 0.6745], ["O", 0.7564, 0.3708, 0.7773], ["Hf", 0.9876, 0.8364, 0.6699], ["O", 0.305, 0.6578, 0.623], ["O", 0.7469, 0.1069, 0.7821], ["N", 0.0026, 0.5393, 0.5067], ["O", 0.3056, 0.1814, 0.6323], ["Hf", 0.1093, 0.6662, 0.7454], ["Hf", 0.4966, 0.8921, 0.6312], ["O", 0.7063, 0.5445, 0.632], ["O", 0.7091, 0.2484, 0.4993], ["O", 0.0709, 0.3039, 0.7644], ["Hf", 0.0661, 0.7167, 0.8531], ["Al", 0.3632, 0.7458, 0.7985], ["O", 0.7761, 0.8105, 0.49], ["Hf", 0.1853, 0.3812, 0.7239], ["O", 0.0917, 0.2641, 0.6456]]}, "structure_after_r2scan": {"lattice_angstrom": [[11.106, 0.0, 0.0], [0.0, 11.106, 0.0], [0.0, 0.0, 30.81]], "sites_fractional": [["Si", 0.021, 0.0203, 0.4575], ["Ge", 0.2243, 0.237, 0.4466], ["Si", 0.0269, 0.5379, 0.4535], ["Ge", 0.2652, 0.7723, 0.4573], ["Si", 0.4801, 0.9778, 0.4484], ["Ge", 0.798, 0.3137, 0.4621], ["Si", 0.5409, 0.5138, 0.4454], ["Ge", 0.7252, 0.7382, 0.4431], ["Si", 0.1093, 0.3819, 0.407], ["Ge", 0.379, 0.1273, 0.4058], ["Si", 0.1226, 0.8806, 0.4084], ["Ge", 0.3809, 0.626, 0.4083], ["Si", 0.6415, 0.3652, 0.4034], ["Ge", 0.8688, 0.1326, 0.4118], ["Si", 0.6134, 0.8775, 0.4011], ["Ge", 0.8831, 0.6283, 0.4057], ["Si", 0.9966, 0.2472, 0.3627], ["Ge", 0.247, 0.0018, 0.3616], ["Si", 0.0059, 0.7543, 0.3616], ["Ge", 0.2471, 0.5009, 0.3631], ["Si", 0.505, 0.2521, 0.3612], ["Ge", 0.7506, 0.0043, 0.3623], ["Si", 0.4981, 0.7465, 0.3596], ["Ge", 0.7524, 0.5021, 0.3602], ["Si", 0.1223, 0.125, 0.3154], ["Ge", 0.3778, 0.375, 0.3154], ["Si", 0.1223, 0.625, 0.3154], ["Ge", 0.3778, 0.875, 0.3154], ["Si", 0.6223, 0.125, 0.3154], ["Ge", 0.8778, 0.375, 0.3154], ["Si", 0.6223, 0.625, 0.3154], ["Ge", 0.8778, 0.875, 0.3154], ["Si", 0.0027, 0.0, 0.2704], ["Ge", 0.2472, 0.25, 0.2704], ["Si", 0.0027, 0.5, 0.2704], ["Ge", 0.2472, 0.75, 0.2704], ["Si", 0.5027, 0.0, 0.2704], ["Ge", 0.7472, 0.25, 0.2704], ["Si", 0.5027, 0.5, 0.2704], ["Ge", 0.7472, 0.75, 0.2704], ["Si", 0.1223, 0.375, 0.2253], ["Ge", 0.3778, 0.125, 0.2253], ["Si", 0.1223, 0.875, 0.2253], ["Ge", 0.3778, 0.625, 0.2253], ["Si", 0.6223, 0.375, 0.2253], ["Ge", 0.8778, 0.125, 0.2253], ["Si", 0.6223, 0.875, 0.2253], ["Ge", 0.8778, 0.625, 0.2253], ["Si", 0.0027, 0.25, 0.1802], ["Ge", 0.2472, 0.0, 0.1802], ["Si", 0.0027, 0.75, 0.1802], ["Ge", 0.2472, 0.5, 0.1802], ["Si", 0.5027, 0.25, 0.1802], ["Ge", 0.7472, 0.0, 0.1802], ["Si", 0.5027, 0.75, 0.1802], ["Ge", 0.7472, 0.5, 0.1802], ["Si", 0.1223, 0.125, 0.1352], ["Ge", 0.3778, 0.375, 0.1352], ["Si", 0.1223, 0.625, 0.1352], ["Ge", 0.3778, 0.875, 0.1352], ["Si", 0.6223, 0.125, 0.1352], ["Ge", 0.8778, 0.375, 0.1352], ["Si", 0.6223, 0.625, 0.1352], ["Ge", 0.8778, 0.875, 0.1352], ["Si", 0.0033, 0.0003, 0.0936], ["Ge", 0.2444, 0.2475, 0.0887], ["Si", 0.003, 0.4973, 0.0876], ["Ge", 0.251, 0.7449, 0.0913], ["Si", 0.5003, 0.0012, 0.0882], ["Ge", 0.7449, 0.252, 0.0887], ["Si", 0.511, 0.4941, 0.0918], ["Ge", 0.7457, 0.7505, 0.0885], ["Si", 0.1118, 0.3598, 0.0404], ["Ge", 0.3803, 0.1299, 0.0418], ["Si", 0.1218, 0.8738, 0.0508], ["Ge", 0.3889, 0.6193, 0.0498], ["Si", 0.6197, 0.3749, 0.0404], ["Ge", 0.8822, 0.1238, 0.0486], ["Si", 0.606, 0.8654, 0.0417], ["Ge", 0.8867, 0.6327, 0.0428], ["Si", 0.0166, 0.2013, 0.9949], ["Ge", 0.2312, 0.0044, 0.0042], ["Si", 0.984, 0.7918, 0.0008], ["Ge", 0.2642, 0.4846, 0.0094], ["Si", 0.468, 0.2821, 0.9952], ["Ge", 0.7588, 0.984, 0.0082], ["Si", 0.5102, 0.713, 0.9951], ["Ge", 0.7394, 0.5244, 0.0004], ["N", 0.4446, 0.222, 0.5555], ["Hf", 0.933, 0.909, 0.7757], ["O", 0.0644, 0.7896, 0.956], ["O", 0.2353, 0.504, 0.7638], ["O", 0.7326, 0.2197, 0.6131], ["N", 0.9804, 0.518, 0.7357], ["N", 0.8246, 0.5403, 0.8324], ["Al", 0.5536, 0.6778, 0.7199], ["O", 0.2362, 0.7607, 0.5167], ["Hf", 0.8519, 0.5299, 0.6887], ["O", 0.0597, 0.8437, 0.734], ["O", 0.2106, 0.3297, 0.8416], ["O", 0.5382, 0.7731, 0.5847], ["O", 0.2105, 0.4524, 0.6632], ["O", 0.2575, 0.9219, 0.9537], ["Hf", 0.3864, 0.2533, 0.8385], ["O", 0.4028, 0.0926, 0.8774], ["O", 0.9409, 0.1095, 0.6198], ["O", 0.9076, 0.9905, 0.9038], ["O", 0.6156, 0.4923, 0.8937], ["Hf", 0.7681, 0.034, 0.6216], ["N", 0.1701, 0.8506, 0.8771], ["O", 0.2094, 0.5969, 0.9741], ["Al", 0.44, 0.2029, 0.7349], ["O", 0.6697, 0.8931, 0.65], ["O", 0.5271, 0.0604, 0.6199], ["Hf", 0.5815, 0.1165, 0.9037], ["O", 0.6296, 0.6369, 0.9806], ["O", 0.4035, 0.4265, 0.857], ["O", 0.8799, 0.8783, 0.6135], ["O", 0.8479, 0.7042, 0.6692], ["O", 0.8179, 0.6943, 0.5678], ["O", 0.2031, 0.6985, 0.803], ["O", 0.9751, 0.7307, 0.7945], ["O", 0.6288, 0.6197, 0.4628], ["Hf", 0.933, 0.4312, 0.796], ["O", 0.8688, 0.876, 0.9875], ["Hf", 0.8487, 0.8777, 0.5396], ["Al", 0.8427, 0.1225, 0.9281], ["O", 0.453, 0.3068, 0.7805], ["Al", 0.2435, 0.8029, 0.6526], ["O", 0.1507, 0.6213, 0.4585], ["O", 0.3267, 0.8616, 0.603], ["O", 0.853, 0.9288, 0.7157], ["Hf", 0.9023, 0.2973, 0.6247], ["Al", 0.148, 0.6168, 0.5207], ["O", 0.9682, 0.4932, 0.6377], ["O", 0.3643, 0.8732, 0.6861], ["Hf", 0.9268, 0.5443, 0.5667], ["O", 0.1266, 0.9247, 0.6473], ["Hf", 0.0849, 0.9722, 0.9215], ["O", 0.3674, 0.3822, 0.9818], ["Hf", 0.7701, 0.5702, 0.8952], ["O", 0.4696, 0.5328, 0.5819], ["Hf", 0.2442, 0.7337, 0.9361], ["O", 0.895, 0.3696, 0.569], ["Hf", 0.5876, 0.4208, 0.757], ["O", 0.2911, 0.5552, 0.5327], ["O", 0.515, 0.2157, 0.9521], ["O", 0.9239, 0.2717, 0.8328], ["Hf", 0.684, 0.9967, 0.7311], ["O", 0.7213, 0.0674, 0.9598], ["O", 0.5775, 0.5511, 0.8034], ["O", 0.9333, 0.2288, 0.9527], ["O", 0.5099, 0.5147, 0.7081], ["O", 0.5755, 0.2725, 0.7158], ["O", 0.5913, 0.8381, 0.7349], ["Al", 0.1395, 0.5795, 0.636], ["O", 0.2491, 0.3476, 0.5782], ["Hf", 0.7196, 0.7338, 0.622], ["Al", 0.2742, 0.2068, 0.547], ["O", 0.0618, 0.5232, 0.8269], ["O", 0.4213, 0.7356, 0.9543], ["O", 0.5495, 0.0435, 0.4874], ["Hf", 0.7711, 0.8639, 0.8739], ["O", 0.6728, 0.7079, 0.8656], ["O", 0.4913, 0.4408, 0.4865], ["Hf", 0.2453, 0.5124, 0.836], ["O", 0.7067, 0.6016, 0.7362], ["O", 0.8181, 0.4979, 0.9518], ["Hf", 0.7462, 0.2188, 0.8226], ["N", 0.1076, 0.0876, 0.978], ["Hf", 0.3975, 0.4129, 0.5385], ["O", 0.1853, 0.61, 0.8883], ["Hf", 0.534, 0.5124, 0.6418], ["O", 0.7103, 0.1083, 0.6826], ["Hf", 0.7344, 0.6681, 0.8019], ["O", 0.6232, 0.9517, 0.889], ["O", 0.9012, 0.7291, 0.8891], ["O", 0.3843, 0.8836, 0.4681], ["Hf", 0.3682, 0.7041, 0.5688], ["O", 0.1438, 0.0929, 0.8771], ["O", 0.3964, 0.6493, 0.8455], ["Al", 0.5128, 0.5434, 0.8566], ["O", 0.2727, 0.2915, 0.4982], ["Al", 0.2239, 0.3213, 0.6327], ["O", 0.4873, 0.048, 0.7364], ["O", 0.3665, 0.8955, 0.7974], ["O", 0.0283, 0.035, 0.8015], ["Al", 0.4323, 0.89, 0.7409], ["N", 0.7296, 0.0024, 0.5582], ["O", 0.7531, 0.1784, 0.8871], ["O", 0.3014, 0.2594, 0.7164], ["Hf", 0.2809, 0.9896, 0.8478], ["O", 0.973, 0.959, 0.5019], ["N", 0.7816, 0.8543, 0.8098], ["Hf", 0.6117, 0.1353, 0.5355], ["O", 0.1711, 0.0986, 0.5617], ["O", 0.527, 0.324, 0.6383], ["O", 0.7915, 0.3569, 0.6775], ["Al", 0.6634, 0.2562, 0.667], ["Al", 0.4487, 0.1958, 0.614], ["O", 0.4172, 0.7172, 0.7495], ["O", 0.124, 0.1208, 0.4662], ["O", 0.2718, 0.1301, 0.8059], ["Hf", 0.1245, 0.0881, 0.6208], ["Hf", 0.0917, 0.1933, 0.822], ["O", 0.5503, 0.6991, 0.6619], ["O", 0.0929, 0.6133, 0.5802], ["O", 0.5723, 0.2182, 0.8458], ["N", 0.1154, 0.6984, 0.6772], ["O", 0.7483, 0.3571, 0.7793], ["Hf", 0.98, 0.8341, 0.6736], ["O", 0.2906, 0.6551, 0.6249], ["O", 0.7497, 0.0873, 0.781], ["N", 0.996, 0.543, 0.5073], ["O", 0.2982, 0.1775, 0.6338], ["Hf", 0.0993, 0.6617, 0.7482], ["Hf", 0.4872, 0.8888, 0.6342], ["O", 0.7044, 0.5459, 0.6317], ["O", 0.7044, 0.2483, 0.5036], ["O", 0.0653, 0.2954, 0.7664], ["Hf", 0.0558, 0.7059, 0.8551], ["Al", 0.3563, 0.7362, 0.8012], ["O", 0.7666, 0.8101, 0.491], ["Hf", 0.1766, 0.3782, 0.7261], ["O", 0.0828, 0.2594, 0.6463]]}, "definitions": "The barrier for holes is the channel's valence edge less the insulator's, and that for electrons is the insulator's conduction edge less the channel's. By our own rule, the glass's valence edge passes over one filled level for every 20 anions, which in oxides usually puts it 0.2 to 0.7 eV under the highest, and with nitrogen can put it further. Its conduction edge passes over up to as many empty levels that are spread over fewer than ten atoms.", "run_times": ["r²SCAN and HSE06 on the channel's crystal in our DFT code (8 atoms): 40 s on 16 vCPUs (AMD EPYC).", "melt, quench and vibrations of the glass with PET-MAD, 6 runs (110 atoms): 923 to 3,833 s each on 4 vCPUs (AMD EPYC, Intel Xeon).", "r²SCAN relaxation of the glass in our DFT code, 6 runs (110 atoms): 188 to 719 s each on 16 vCPUs (AMD EPYC, Intel Xeon).", "levels of the glass in our DFT code, once with HSE06 and twice with dielectric-dependent PBE0, 6 runs (110 atoms): 466 to 1,047 s each on 16 vCPUs (AMD EPYC, Intel Xeon).", "melt and quench of the insulator on the channel with PET-MAD, 10 runs (225 atoms): 589 to 947 s each on 16 vCPUs (AMD EPYC, Intel Xeon).", "r²SCAN relaxation of the stack in our DFT code, 10 runs (225 atoms): 193 to 536 s each on 16 vCPUs (AMD EPYC, Intel Xeon)."]}